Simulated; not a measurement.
{"fragment": "OOH", "formula": "HO2", "face": "Ir(111)", "about": "Part of a network of reactions for the thermal atomic layer deposition of Ir on itself. The slab was cut from the crystal at rev-vdW-DF2's lattice (a = 3.859 Å), and is 11.1 Å thick, with its lowest 67% of atoms held. In rev-vdW-DF2's tests of this slab with Cl, CO and an adatom, a finer k-mesh than the energies' moved an energy of adsorption by up to 0.02 eV (1.0%), a wider cell (where the site was the same) by 0.05 eV (2.3%), and more held layers by 0.06 eV (2.9%), where the percentages are of those energies' mean size.", "method": "Plane-wave PAW DFT. rev-vdW-DF2 made the structures and vibrations, from starts that learned potentials proposed, and r²SCAN+rVV10, optB88-vdW and RPBE are single points on those structures. optB88-vdW is close kin to rev-vdW-DF2, so their agreement shows little, and RPBE has no dispersion, so it binds large fragments too weakly. A star marks what is adsorbed. Each fragment is alone in its cell on a clean face, where a film that grows is crowded and rough. Energies are electronic, with no zero-point energy unless they say so. The slab is Ir96, with its lowest 64 atoms held, in a cell of 1.03 nm² by 27.5 Å, with a dipole correction. Its k-mesh is 2×2 shifted for structures and 3×3 shifted for energies, which are extrapolated from a Gaussian smearing of 0.2 eV. Each energy had a search for lower electronic states. rev-vdW-DF2's also tested for a magnet, and the other methods have spin only where it found one. Free molecules and solids were relaxed in rev-vdW-DF2 too, in cells and meshes of their own, and each method has one cutoff for them and the slab. Atoms count as bonded within 1.22 times the sum of their covalent radii plus 0.1 Å, and hollows of different stacking aren't told apart. Wavenumbers are with the slab held still, so by the reduced mass the stretch of a bond to one of its atoms is too low, by up to about half where that atom is much the lighter.", "search": "The learned potential PET-MAD relaxed 40 starts, which were made by docking it at random sites. It then tried 16 changes to the lowest. Another learned potential relaxed 96 more starts. DFT relaxed 6 of the proposed structures. Its state came from none of those searches' starts, but from a second search or a saddle's descent.", "known_errors": ["Against 9 binding energies of H, O and small molecules on Ru, Rh and Ir, derived from measurements, the mean absolute error was 0.33 eV (29% of the mean size) in rev-vdW-DF2, 0.49 (43%) in r²SCAN+rVV10, 0.33 (29%) in optB88-vdW and 0.29 (25%) in RPBE. In rev-vdW-DF2, all of them were too strong. RPBE's error is mostly that of NH₃ and two alkanes, which it binds too weakly or not at all. In rev-vdW-DF2, 7 differences between them of over 0.2 eV (0.61 on average) were 25% off, and 100% had the right sign. So rev-vdW-DF2 missed our pass mark (0.2 eV and 25%, with differences under 50% off and 85% right in sign). Trends between faces are barely tested. No measured case had a halogen, a precursor or a large ligand, or was on Mo or a compound.", "A random 75 early fragments were searched again, about three times as hard and from another seed. In rev-vdW-DF2 that found a state over 0.1 eV lower (3% of a mean formation energy) in 6 of them, by at most 0.8 eV. The larger ones among them had had about 50 to 65 starts on PET-MAD, where later ones have 112."], "first_starts_that_became_something_else_on_PET-MAD": {"OH* + O*": 34}, "formation_energy_eV": {"reaction": "2 H2O(g) → OOH* + 1.5 H2(g)", "rev-vdW-DF2": 3.24, "r²SCAN+rVV10": 3.35, "optB88-vdW": 3.14, "RPBE": 3.8, "range": "0.66 eV, 20% of their mean size (0.21 eV without RPBE)", "signs": "agree"}, "in_rev-vdW-DF2": {"bonded": "O to 1 Ir", "bonds_to_the_slab_Å": {"O1–Ir(s)": [1.94]}, "own_bonds_Å": {"O1–O2": 1.47, "O2–H3": 0.98}, "bader_charge_e": -0.4, "bader_charges_e": {"O1": -0.4, "O2": -0.56, "H3": 0.56}, "work_function_eV": {"clean": 5.75, "with_it": 5.26}, "d_band_centre_of_the_bonded_atoms_when_clean_eV": -2.13, "largest_move_of_a_slab_atom_Å": 0.12, "wavenumbers_cm-1": "39i 68 137 183 270 493 709 1264 3547", "poses_and_their_eV_above_it_on_the_structures_mesh": [["O to 1 Ir", 0.0], ["O to 2 Ir", 0.1]], "structure_Å": "O1 0.00 0.00 2.05; O2 0.01 -1.37 2.60; H3 0.00 -1.16 3.56; Ir(s) -0.02 0.01 0.12"}, "doubts": ["Some of these results are doubtful; see the notes after them."], "notes_on_the_results": {"doubts": ["In DFT 4 of its 6 starts didn't stay whole, and the lowest of those became OH* + O*, so this minimum may be a high and short-lived one, whose energy is no guide to how strongly the face binds it."]}, "run_times": ["a search for a fragment's poses with the learned potential PET-MAD (99 atoms): 360 s on 16 vCPUs (AMD EPYC).", "relaxations with a learned potential, and not DFT (99 atoms): 6 s on one shared H100.", "rev-vdW-DF2 relaxation of a slab, 7 runs (96 to 99 atoms): 49 to 836 s each on 16 vCPUs (AMD EPYC).", "rev-vdW-DF2 single point on a slab, with a search for lower electronic states, 4 runs (96 to 99 atoms): 30 to 660 s each on 16 vCPUs (AMD EPYC).", "r²SCAN+rVV10 single point on a slab, with a search for lower electronic states, 2 runs (96 to 99 atoms): 206 to 381 s each on 16 vCPUs (AMD EPYC).", "optB88-vdW single point on a slab, with a search for lower electronic states, 2 runs (96 to 99 atoms): 52 to 113 s each on 16 vCPUs (AMD EPYC).", "RPBE single point on a slab, with a search for lower electronic states, 2 runs (96 to 99 atoms): 39 to 68 s each on 16 vCPUs (AMD EPYC).", "rev-vdW-DF2 force constants of an adsorbate by finite differences in the DFT code (99 atoms): 505 s on 16 vCPUs (AMD EPYC)."]}